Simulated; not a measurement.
{"formula": "Ta4NbW5", "space_group": "P4/mmm", "property": "Bader charges", "method": {"name": "r²SCAN, with Bader's analysis of the density", "program": "our DFT code", "known_error": "In our tests on over 100 crystals, our DFT code's and VASP's mean charges of an element differed by 0.01 e in the median, and by about 0.3 e at most, in perchlorates, where our DFT code's match a calculation with all the electrons."}, "notes": ["A Bader charge is not an oxidation state: in a salt it's usually smaller, and in an alloy it also counts how the atoms share the space.", "Our own script averages the atoms' charges, and gives any maximum of the density on a bond between two like atoms of a non-metal or metalloid to those atoms.", "Electrons between the atoms, as in an electride, count as an atom's unless the density has a maximum there.", "The values leave out spin–orbit coupling."], "values": {"mean_charges_e": {"Ta": 0.7, "Nb": 0.69, "W": -0.69}, "mean_basin_volumes_Å3": {"Ta": 14.7, "Nb": 14.2, "W": 19.0}}, "structure": {"cell": {"a": 3.224, "c": 16.174}, "sites": [["Ta", "2g", 0, 0, 0.2002], ["Ta", "2g", 0, 0, 0.4], ["Nb", "1a", 0, 0, 0], ["W", "1d", 0.5, 0.5, 0.5], ["W", "2h", 0.5, 0.5, 0.0998], ["W", "2h", 0.5, 0.5, 0.3]], "relaxed_in": "r²SCAN", "starting_structure": "a calculated one from the Alexandria database"}, "ground_state": {"method": "r²SCAN", "program": "our DFT code", "energy_above_hull_meV_per_atom": 16, "magnetic_order": "none"}, "run_times": {"this_property": ["Our DFT code, r²SCAN single point with Bader charges (10 atoms, 512 k-points): 37 s on 4 vCPUs (AMD EPYC)."]}}